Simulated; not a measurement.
{"formula": "Ba2MnF6", "space_group": "P-3m1", "property": "band gap", "method": {"name": "HSE06, without phonons or spin–orbit coupling", "program": "dft", "known_error": "We have no test on such salts of divalent manganese, and in our tests on ten ionic halides without moments, to which it gave 4 to 6 eV, HSE06 was 1.1 to 2.6 eV narrower than the measured band gap."}, "notes": ["Whether the gap is direct is judged in the zone of the magnetic cell, which is twice as large as the crystal's primitive cell and folds its bands.", "Excitations within a partly filled d shell can absorb light far below this gap.", "The remaining notes are on the crystal's structure and ground state.", "r²SCAN+U can choose the wrong magnetic order, or give one to a crystal that really has none."], "caution": "The crystal's structure or ground state is in some doubt; see the notes after the results.", "structure": {"cell": {"a": 5.949, "c": 4.426}, "sites": [["Ba", "2d", "1/3", "2/3", 0.2677], ["Mn", "1a", 0, 0, 0], ["F", "6i", 0.1768, 0.8232, 0.7619]], "relaxed_in": "r²SCAN+U (U = 1.7 eV on Mn)", "starting_structure": "a calculated one from the Alexandria database"}, "values": {"band_gap_eV": 5.93, "gap_type": "direct", "least_direct_gap_eV": 5.93, "sizes_of_the_largest_moments_within_atomic_spheres_μB": {"Mn": 4.25}}, "ground_state": {"method": "r²SCAN+U", "program": "dft", "energy_above_hull_meV_per_atom": 12, "band_gap_eV": 4.94, "magnetic_order": "antiferromagnetic", "kind_of_order_is_decided_in_this_method": false}, "notes_on_the_results": {"notes": ["The remaining notes are on the crystal's structure and ground state.", "The magnetic order is undecided, since the lowest states are too close to rank with confidence.", "The gap depends on the order: in r²SCAN+U and on the same k-points, another state, with a net moment of 5.0 μB per formula unit, has a gap that is 0.17 eV narrower."]}, "run_times": {"this_property": ["HSE06 single point with band energies (18 atoms, 30 k-points, bands at 6 k-points, spin-polarised): 38 s on 16 vCPUs (AMD EPYC)."]}}